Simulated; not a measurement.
{"formula": "TiSe2", "space_group": "P-3m1", "property": "relaxed structure and ground state", "method": {"name": "OFR2", "program": "VASP 6.6.1", "in_general": "The crystal is relaxed with density functional theory in VASP, a plane-wave PAW code, using OFR2, a meta-GGA functional that takes the density's Laplacian in place of the orbitals' kinetic energy, with spin. DFT starts from a learned potential's guess (PET-MAD or PET-OMat) where that lies near the starting structure, and from the starting structure too where the guess goes far. A few collinear magnetic orders are tried wherever a moment survives, and the relaxation keeps the starting symmetry unless such an order lowers it. All this is at 0 K, for perfectly ordered crystals, without zero-point energy, spin–orbit coupling, a Hubbard U or long-range dispersion forces. VASP gives the energies, forces and stresses, and our own optimiser moves the atoms and the cell, with the stress corrected for the finite cutoff. In our tests 14 of 17 magnets with up to four atoms gave a result, for 4 to 38 core-hours each, and most larger ones hadn't after three hours on 16 CPUs. Its stress missed its energy's slope by enough to move the volumes of elemental H, Mn and Fe by 4 to 5%, and its forces on Zr were noisy by up to 0.08 eV/Å. Two elements that it doesn't take here converged in it to energies that seem too low by over 0.1 eV per atom, and a compound could do the same.", "caveats": ["In our tests this functional took one or more elements, which it isn't run on, to energies that seem too low by over 0.1 eV per atom. A compound could do the same."]}, "values": {"volume_Å3_per_atom": 21.83, "density_g_per_cm3": 5.22, "formation_energy_eV_per_atom": -1.231, "band_gap_eV": 0.0, "magnetic_order": "none"}, "structure": {"cell": {"a": 3.517, "c": 6.113}, "sites": [["Ti", "1a", 0, 0, 0], ["Se", "2d", "1/3", "2/3", 0.2496]], "relaxed_in": "OFR2", "starting_structure": "a measured one from the Crystallography Open Database", "before_relaxation": {"space_group": "P-3m1", "cell": {"a": 3.548, "c": 5.998}, "sites": [["Ti", "1a", 0, 0, 0], ["Se", "2d", "1/3", "2/3", 0.25]]}}, "measured": ["Measured at an unlisted temperature: a = 3.548 Å and c = 5.998 Å (Angewandte Chemie (German Edition) 60, 68, 1948; COD 1537860). The relaxed volume is 0.1% larger. In the measured cell, the relaxed fractional coordinates put every atom within 0.01 Å of its measured place."], "notes_on_the_results": {"notes": ["Relaxed TiSe₂: space group P-3m1, 3 atoms in the primitive cell, 21.83 Å³ per atom, 5.22 g/cm³", "Neighbours: Ti has 6 Se at 2.54 Å [TiSe₆ octahedron]. Se has 3 Ti at 2.54 Å. The shortest Ti–Ti distance is 3.52 Å.", "The strongest bonds, judged by their lengths, form layers, and the shortest contact between those is Se–Se at 3.67 Å.", "Formation energy: −1.231 eV per atom, from hcp Ti (space group P6_3/mmc) and trigonal Se (space group P3_121).", "Magnetism: no moments. No lower state came from starting with parallel spins.", "Band gap (OFR2): none, as the valence and conduction bands overlap, by at least 0.48 eV. The density of states at the Fermi level, averaged over about 0.1 eV, is 0.22 per eV per atom."]}, "run_times": {"this_calculation": ["VASP, OFR2 single point, 3 runs (3 atoms, light settings): from 58 s (405 k-points) to 67 s (75 k-points, spin-polarised) on 4 vCPUs (AMD EPYC), summing to 3.1 min.", "The learned potential PET-OMat, finite-difference Hessian to precondition DFT's relaxation, 2 runs (3 atoms): 8 to 12 s each on 4 vCPUs (AMD EPYC).", "VASP, OFR2 relaxation (3 atoms, 375 k-points, 5 steps): 4.1 min on 4 vCPUs (AMD EPYC).", "VASP, OFR2 relaxation (3 atoms, 1,944 k-points, 3 steps): 3.8 min on 16 vCPUs (AMD EPYC).", "VASP, OFR2 single point with band energies (3 atoms, 847 k-points, bands at 975 k-points): 2.1 min on 16 vCPUs (Intel Xeon).", "Together these used 2.1 vCPU-hours."]}}